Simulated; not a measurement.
{"formula": "CaMgSi2O6", "space_group": "C2/c", "property": "effective masses", "method": {"name": "r²SCAN without spin–orbit coupling or phonons, as the bare bands' conductivity masses, averaged over each edge's carriers at 300 K", "program": "The DFT code and BoltzTraP2 26.3.1", "known_error": "We have no test on bands as narrow as its holes', whose masses depend strongly on the functional, and whose real carriers often hop as small polarons, while in our tests the electrons' masses of 12 semiconductors were 8% off HSE06's."}, "notes": ["A carrier's mass is the harmonic mean over directions.", "The distance to the next band is the least at one k-point, among the states within 0.1 eV of the edge.", "Coordinates of k are in the reciprocal axes of the conventional cell.", "The remaining notes are on the crystal's structure and ground state.", "A crystal with this formula and space group has been made, but this one began from another, predicted structure, and needn't have the same arrangement of atoms.", "The gap in r²SCAN is typically 20 to 30% too narrow, by our tests."], "values": {"electron_mass_mₑ": 0.49, "electron_masses_by_direction_mₑ": {"at 7° from the normal to the ab plane": 0.46, "along b": 0.49, "at 7° from a": 0.52}, "electron_density_of_states_mass_mₑ": 0.48, "effective_density_of_conduction_states_at_300_K_per_cm3": 8.4e+18, "conduction_bottom_at": "Γ", "distance_to_the_next_conduction_band_eV": 2.3, "hole_mass_mₑ": 6.2, "hole_masses_by_direction_mₑ": {"at 3° from c": 2.4, "at 3° from the normal to the bc plane": 23, "along b": 31}, "hole_density_of_states_mass_mₑ": 9.2, "effective_density_of_valence_states_at_300_K_per_cm3": 7e+20, "valence_top_at": "near k = (0, 0.57, 0)", "distance_to_the_next_valence_band_eV": 0.18}, "structure": {"cell": {"a": 10.279, "b": 9.494, "c": 5.51, "beta": 112.22}, "sites": [["Ca", "4e", 0, 0.1065, 0.25], ["Mg", "4e", 0, 0.7484, 0.25], ["Si", "8f", 0.2044, 0.4161, 0.1759], ["O", "8f", 0.1148, 0.274, 0.1232], ["O", "8f", 0.1262, 0.0996, 0.6934], ["O", "8f", 0.1588, 0.4813, 0.8741]], "relaxed_in": "r²SCAN", "starting_structure": "a calculated one from the Alexandria database"}, "ground_state": {"method": "r²SCAN", "program": "dft", "energy_above_hull_meV_per_atom": 80, "magnetic_order": "none"}, "notes_on_the_results": {"notes": ["The remaining notes are on the crystal's structure and ground state.", "The crystal lies 80 meV per atom above another structure of this formula, a measured one (COD 1000007) in space group C2/c too but with its atoms arranged differently."]}, "run_times": {"this_property": ["r²SCAN single point with band energies, 5 runs (20 atoms, 36 k-points): from 5 s (bands at 72 k-points) to 14 s (bands at 129 k-points) on 16 vCPUs, summing to 56 s.", "BoltzTraP2, band interpolation and Boltzmann transport (20 atoms, 5 bands, 468 irreducible k-points): 6 s on 4 vCPUs (AMD EPYC).", "Together these used 15 vCPU-minutes."]}}